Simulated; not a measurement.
{"formula": "NiRuS4", "space_group": "P2_1/c", "property": "band gap", "method": {"name": "HSE06, without phonons or spin–orbit coupling", "program": "dft", "known_error": "In our tests on 44 magnetic insulators of 3d metals, HSE06 missed the measured gap, mostly an edge of absorption, by 0.7 eV on average, and was usually too wide."}, "notes": ["Whether the gap is direct is judged in the zone of the magnetic cell, which is twice as large as the crystal's primitive cell and folds its bands.", "HSE06 can open a false gap in a magnetic chalcogenide, pnictide or intermetallic compound of V, Cr, Fe, Co or Ni that is really a metal, or make a real gap far too wide: in one of our tests three times the measured one.", "The remaining notes are on the crystal's structure and ground state.", "r²SCAN's large moments can open a gap in a chalcogenide or pnictide of Fe, Co or Ni that is really a metal, as FeSe is, though a real gap may also be over twice as wide.", "r²SCAN can choose the wrong magnetic order, or give one to a crystal that really has none."], "values": {"band_gap_eV": 1.64, "gap_type": "indirect", "least_direct_gap_eV": 1.82}, "structure": {"cell": {"a": 5.663, "b": 5.66, "c": 5.662, "beta": 89.88}, "sites": [["Ni", "2a", 0, 0, 0], ["Ru", "2d", 0.5, 0, 0.5], ["S", "4e", 0.1103, 0.1055, 0.604], ["S", "4e", 0.396, 0.6114, 0.6122]], "relaxed_in": "r²SCAN", "starting_structure": "a calculated one from the Materials Project"}, "ground_state": {"method": "r²SCAN", "program": "dft", "energy_above_hull_meV_per_atom": 14, "band_gap_eV": 0.49, "magnetic_order": "antiferromagnetic"}, "run_times": {"this_property": ["HSE06 single point with band energies (24 atoms, 3×3×3 k-mesh, bands at 8 k-points, spin-polarised): 67 s on 16 vCPUs (AMD EPYC)."]}}